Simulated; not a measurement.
{"material": "amorphous SiO₂/largely crystalline HfO₂ with an oxide layer of 75% Pr and 25% Zr", "family": "dipole layers between amorphous silica and largely crystalline hafnia", "design": {"dopant": "Zr", "codopant": "Pr", "share": 75}, "added_cations_1e14_per_cm2": {"Pr": 5.44, "Zr": 1.81}, "method": "Learned potentials made this structure. NEP89 quenched the two films, and PET-MAD relaxed them, and then, with every mass set to 25 u, melted the middle of the stack at 5000 K, held it at 3200 K for 4.5 ps, cooled it to 1400 K in 9 ps and then to 100 K, and relaxed it. r²SCAN in our DFT code at 500 eV (PAW, Γ point, dipole correction) then relaxed it for up to 12 steps, towards 0.12 eV/Å. Atoms tagged 0 stayed where the potentials put them, and those tagged 2 moved as one body. The undoped stacks' and crystalline oxides' values were calculated beforehand in our DFT code, with the same PAW files. A threshold shift is the vacuum step of a blank, which is the same stack with a layer of HfO₂, less this stack's. The learned potential is poor for open 4f shells, so it melted La in place of Pr, and only the DFT relaxation tells the two apart. There Pr is trivalent, with its 4f electrons held in the core, so their levels are left out of the gap.", "check_against_measurements": "This method missed its check: for six elements, differences between mean shifts were 0.32 V off, where 0.25 was allowed and predicting no change gives 0.44. That supports a large change's direction, and not its size. The other quantities are unchecked. No measured shift was compared for Pr. No measured shift was compared for Zr.", "limits": "There is no silicon channel, gate metal or fixed charge, and the layer was put at the interface by hand. The potentials have no explicit long-range electrostatics. PET-MAD's energies favour large dipoles more than r²SCAN's do, so it probably exaggerates differences between layers. The slab's free faces can set its gap. The melt's height is fixed by an assumed volume for each oxide, which the added thickness mostly repeats.", "note": "This is one small glass. Its step scatters from glass to glass by 0.6 to 1.2 V, depending on the layer, so only the mean of many is a prediction. A state's shares are as our DFT code divides it among the atoms, and another division would give other shares.", "caution": "Some of these results are doubtful; see the notes after them.", "zero_of_the_shifts": "The blank only adds HfO₂ to HfO₂, which should shift nothing, yet its vacuum step lies 0.26 ± 0.05 V from that of the stack with no layer, for an unknown cause. So the zero of these shifts is unsure by about that much, and those from the blank were mostly more negative than the measured ones.", "threshold_shift_of_all_cells_V": {"mean": -0.411, "standard_error": 0.062, "cells": 128, "mean_from_the_stack_with_no_layer": -0.146}, "r2SCAN": {"vacuum_step_hafnia_less_silica_eV": -0.745, "slab_gap_eV": 4.338, "highest_filled_state_shares": {"Si": 0.0, "O": 0.95, "Hf": 0.04, "Pr": 0.0, "Zr": 0.0}, "lowest_empty_state_shares": {"Si": 0.04, "O": 0.56, "Hf": 0.03, "Pr": 0.31, "Zr": 0.06}, "threshold_shift_V": -0.647, "largest_force_left_eV_per_angstrom": 0.095, "dopants": {"Pr": {"effective_coordination_number": 5.34, "oxygen_bond_angstrom": 2.394, "share_of_its_oxygens_on_Si": 0.46, "share_of_its_oxygens_on_Hf": 0.46}, "Zr": {"effective_coordination_number": 5.66, "oxygen_bond_angstrom": 2.108, "share_of_its_oxygens_on_Si": 0.0, "share_of_its_oxygens_on_Hf": 0.82}}, "Si_O_Si_bridges": 45, "oxygens_on_one_Si": 7, "O_O_bonds": 0}, "structure_from_the_learned_potentials": {"cell_angstrom": [10.5, 10.5, 29.0], "elements": "Si O O O O O O O O O Si Si O Si O O O O O Si O O Si Si Si O O Si O O O O O Si Si Si Si O O O Si O Si O O Si O Si O O O O O O O Si Si O O Si O Si Si O O Si O O O O O Si Hf Hf O Hf Hf O O O Hf O Hf O O O O O O O O O O O Hf Hf O O O O O O O O O O O Hf O O O Hf O Hf Hf O Hf O O Hf O Hf Hf O O Hf O O Hf O O Hf Hf O Hf O O O Hf O Hf O O Hf Pr Pr O O O O O Pr Zr O O O Pr O O O Pr O Zr Pr O", "tags": "010010000000111110100001100110100011110101010110101010110010011000011110111212122212222222211122112221121221121212111212122211122111212111121221111111111111111111111", "positions_angstrom": [[1.001, 0.464, 6.179], [0.706, 9.049, 9.924], [0.733, 9.462, 5.553], [10.414, 1.648, 5.838], [4.596, 8.174, 11.823], [9.079, 9.995, 8.517], [3.467, 5.588, 7.392], [7.79, 6.24, 5.191], [2.524, 7.428, 5.566], [0.857, 7.606, 7.504], [3.625, 1.691, 6.643], [9.263, 5.832, 5.774], [10.258, 2.455, 12.182], [5.23, 6.9, 11.132], [8.593, 0.465, 11.908], [6.046, 3.662, 11.73], [6.575, 6.249, 11.781], [1.061, 4.887, 7.741], [0.606, 9.624, 13.52], [0.24, 6.236, 8.134], [2.949, 3.075, 7.13], [9.174, 3.035, 7.871], [0.988, 7.881, 5.902], [7.217, 4.775, 11.389], [2.696, 5.402, 10.812], [4.939, 6.402, 5.243], [7.831, 2.153, 5.813], [9.368, 1.656, 11.102], [10.383, 6.502, 9.684], [4.55, 7.909, 7.324], [5.012, 2.153, 9.788], [6.599, 3.22, 7.871], [0.977, 0.293, 7.785], [2.572, 4.368, 8.004], [5.104, 2.358, 11.403], [0.088, 10.296, 9.053], [0.809, 7.551, 10.522], [7.586, 9.077, 10.412], [10.41, 6.859, 5.182], [6.417, 9.433, 12.734], [3.802, 6.824, 6.358], [8.27, 2.333, 10.101], [9.294, 2.764, 6.247], [7.612, 4.702, 9.779], [5.089, 1.95, 5.975], [7.842, 9.542, 11.962], [2.755, 4.31, 9.604], [7.906, 3.385, 8.848], [1.883, 4.905, 12.097], [3.947, 0.714, 7.876], [3.818, 10.244, 13.084], [9.305, 6.053, 7.398], [0.054, 0.971, 10.171], [6.349, 5.993, 7.353], [2.273, 6.889, 10.284], [4.922, 9.859, 11.92], [7.565, 9.588, 8.847], [6.233, 4.165, 5.416], [0.398, 7.404, 12.074], [6.339, 5.727, 5.747], [6.504, 0.295, 8.621], [4.983, 0.667, 9.135], [10.298, 8.265, 13.36], [2.498, 0.951, 5.732], [7.126, 8.416, 7.828], [6.422, 2.822, 6.284], [9.533, 4.225, 5.522], [8.453, 4.666, 12.372], [5.533, 7.114, 9.58], [4.197, 5.641, 11.384], [4.528, 10.114, 10.29], [5.906, 7.376, 8.058], [1.676, 3.05, 19.737], [8.832, 2.967, 19.711], [7.073, 9.542, 20.1], [8.828, 7.124, 23.39], [5.304, 8.12, 19.667], [1.825, 8.378, 21.805], [3.536, 9.436, 20.094], [1.828, 0.403, 22.0], [3.577, 9.79, 22.289], [5.327, 8.378, 21.807], [9.29, 2.813, 16.436], [0.08, 5.974, 23.813], [3.577, 3.167, 23.76], [8.828, 5.651, 22.004], [0.077, 8.414, 23.762], [5.326, 3.127, 21.804], [7.073, 3.166, 23.76], [7.077, 8.416, 23.765], [3.579, 0.727, 23.814], [8.889, 9.61, 18.152], [3.536, 4.185, 20.072], [7.734, 2.627, 15.359], [3.578, 4.539, 22.289], [0.077, 9.788, 22.292], [10.444, 4.261, 15.676], [5.294, 6.703, 18.094], [0.078, 3.165, 23.758], [7.076, 0.726, 23.818], [1.828, 3.128, 21.804], [8.498, 6.972, 17.669], [0.058, 4.245, 20.135], [3.578, 5.976, 23.816], [3.591, 6.893, 19.94], [8.826, 8.378, 21.807], [5.329, 0.402, 22.0], [0.116, 0.358, 18.457], [1.851, 4.098, 17.991], [5.326, 5.653, 22.0], [0.053, 7.079, 19.51], [7.077, 9.789, 22.294], [1.918, 1.548, 18.376], [1.829, 7.123, 23.387], [5.449, 2.884, 19.772], [6.066, 1.607, 17.244], [7.124, 0.234, 18.355], [8.826, 0.402, 22.004], [2.196, 6.798, 17.88], [5.328, 1.874, 23.387], [7.117, 7.03, 19.851], [8.827, 1.874, 23.389], [5.327, 7.124, 23.39], [7.076, 5.977, 23.814], [4.099, 1.538, 19.547], [3.512, 0.138, 18.283], [8.833, 1.579, 18.066], [0.078, 0.726, 23.814], [1.828, 1.875, 23.387], [0.076, 9.558, 20.139], [0.013, 1.747, 19.93], [1.859, 8.067, 19.619], [7.076, 4.54, 22.289], [1.754, 9.511, 18.138], [0.078, 4.539, 22.288], [7.088, 1.712, 19.826], [7.176, 4.321, 20.128], [6.808, 5.296, 16.221], [8.848, 8.177, 19.611], [1.83, 5.653, 21.997], [7.07, 5.622, 18.339], [3.573, 8.417, 23.759], [8.826, 3.128, 21.805], [3.63, 5.474, 18.373], [5.52, 0.416, 14.794], [10.41, 4.592, 13.295], [3.479, 0.965, 16.36], [5.701, 1.005, 12.038], [5.315, 9.597, 18.186], [10.078, 7.202, 14.583], [3.625, 2.608, 12.024], [3.77, 4.232, 13.653], [5.95, 3.414, 16.211], [5.197, 2.719, 14.515], [5.456, 4.143, 18.206], [8.719, 8.54, 12.902], [0.148, 5.882, 17.428], [8.747, 4.154, 17.99], [3.751, 4.151, 16.218], [6.891, 9.363, 15.765], [7.696, 7.462, 15.329], [2.018, 2.77, 14.36], [2.244, 2.577, 16.376], [1.787, 0.972, 12.842], [0.341, 1.514, 16.438]]}, "structure_after_r2SCAN": {"cell_angstrom": [10.5, 10.5, 29.0], "elements": "Si O O O O O O O O O Si Si O Si O O O O O Si O O Si Si Si O O Si O O O O O Si Si Si Si O O O Si O Si O O Si O Si O O O O O O O Si Si O O Si O Si Si O O Si O O O O O Si Hf Hf O Hf Hf O O O Hf O Hf O O O O O O O O O O O Hf Hf O O O O O O O O O O O Hf O O O Hf O Hf Hf O Hf O O Hf O Hf Hf O O Hf O O Hf O O Hf Hf O Hf O O O Hf O Hf O O Hf Pr Pr O O O O O Pr Zr O O O Pr O O O Pr O Zr Pr O", "tags": "010010000000111110100001100110100011110101010110101010110010011000011110111212122212222222211122112221121221121212111212122211122111212111121221111111111111111111111", "positions_angstrom": [[1.001, 0.464, 6.179], [0.663, 9.081, 9.922], [0.733, 9.462, 5.553], [10.414, 1.648, 5.838], [4.731, 8.275, 11.882], [9.079, 9.995, 8.517], [3.467, 5.588, 7.392], [7.79, 6.24, 5.191], [2.524, 7.428, 5.566], [0.857, 7.606, 7.504], [3.625, 1.691, 6.643], [9.263, 5.832, 5.774], [10.347, 2.53, 12.103], [5.318, 7.016, 11.133], [8.654, 0.547, 11.913], [6.016, 3.785, 11.576], [6.653, 6.327, 11.725], [1.061, 4.887, 7.741], [0.715, 9.742, 13.369], [0.24, 6.236, 8.134], [2.949, 3.075, 7.13], [9.174, 3.035, 7.871], [0.988, 7.881, 5.902], [7.249, 4.839, 11.307], [2.762, 5.548, 10.693], [4.939, 6.402, 5.243], [7.831, 2.153, 5.813], [9.412, 1.718, 11.077], [10.407, 6.5, 9.693], [4.55, 7.909, 7.324], [5.03, 2.183, 9.713], [6.599, 3.22, 7.871], [0.977, 0.293, 7.785], [2.572, 4.368, 8.004], [5.13, 2.44, 11.313], [0.077, 10.323, 9.045], [0.823, 7.589, 10.495], [7.58, 9.139, 10.441], [10.41, 6.859, 5.182], [6.502, 9.583, 12.817], [3.802, 6.824, 6.358], [8.266, 2.366, 10.112], [9.294, 2.764, 6.247], [7.652, 4.754, 9.702], [5.089, 1.95, 5.975], [7.89, 9.641, 11.97], [2.817, 4.365, 9.587], [7.906, 3.385, 8.848], [1.935, 5.078, 11.958], [3.947, 0.714, 7.876], [3.903, 10.388, 13.082], [9.305, 6.053, 7.398], [0.064, 1.029, 10.118], [6.349, 5.993, 7.353], [2.31, 7.018, 10.162], [4.992, 9.969, 11.94], [7.565, 9.588, 8.847], [6.233, 4.165, 5.416], [0.437, 7.433, 12.062], [6.339, 5.727, 5.747], [6.504, 0.295, 8.621], [4.991, 0.679, 9.122], [10.402, 8.396, 13.313], [2.498, 0.951, 5.732], [7.126, 8.416, 7.828], [6.422, 2.822, 6.284], [9.533, 4.225, 5.522], [8.462, 4.659, 12.283], [5.542, 7.219, 9.578], [4.239, 5.796, 11.312], [4.549, 10.164, 10.314], [5.906, 7.376, 8.058], [1.873, 3.359, 19.303], [8.99, 3.213, 19.287], [7.257, 9.829, 19.564], [9.007, 7.43, 22.926], [5.472, 8.468, 19.217], [2.003, 8.685, 21.341], [3.698, 9.779, 19.666], [2.007, 0.71, 21.536], [3.756, 10.097, 21.825], [5.506, 8.685, 21.343], [9.395, 3.033, 16.061], [0.259, 6.281, 23.349], [3.756, 3.474, 23.296], [9.006, 5.958, 21.54], [0.256, 8.72, 23.298], [5.505, 3.434, 21.34], [7.252, 3.473, 23.295], [7.256, 8.723, 23.301], [3.758, 1.034, 23.35], [9.154, 9.849, 17.706], [3.674, 4.572, 19.629], [7.798, 2.838, 15.056], [3.756, 4.846, 21.825], [0.256, 10.095, 21.828], [10.607, 4.473, 15.37], [5.498, 7.08, 17.649], [0.257, 3.472, 23.294], [7.255, 1.033, 23.354], [2.007, 3.435, 21.34], [8.661, 7.266, 17.334], [0.232, 4.536, 19.675], [3.757, 6.283, 23.352], [3.768, 7.249, 19.485], [9.005, 8.685, 21.343], [5.508, 0.709, 21.536], [0.277, 0.632, 18.013], [2.018, 4.438, 17.562], [5.505, 5.96, 21.536], [0.235, 7.378, 19.092], [7.256, 10.096, 21.83], [2.029, 1.89, 17.899], [2.008, 7.43, 22.923], [5.643, 3.114, 19.275], [6.097, 2.071, 17.058], [7.302, 0.454, 17.778], [9.005, 0.709, 21.54], [2.343, 7.131, 17.429], [5.507, 2.18, 22.923], [7.273, 7.322, 19.483], [9.006, 2.181, 22.925], [5.506, 7.43, 22.926], [7.255, 6.284, 23.35], [4.058, 1.969, 19.246], [3.65, 0.524, 17.93], [8.978, 1.819, 17.644], [0.257, 1.033, 23.35], [2.007, 2.182, 22.923], [0.273, 9.849, 19.699], [0.181, 2.034, 19.478], [2.022, 8.387, 19.164], [7.255, 4.846, 21.825], [1.952, 9.856, 17.706], [0.257, 4.846, 21.824], [7.266, 1.992, 19.426], [7.333, 4.604, 19.689], [6.985, 5.69, 15.812], [9.037, 8.471, 19.196], [2.009, 5.96, 21.533], [7.224, 5.926, 18.015], [3.752, 8.724, 23.295], [9.005, 3.435, 21.341], [3.789, 5.83, 17.952], [5.632, 0.821, 14.617], [10.499, 4.681, 13.074], [3.618, 1.338, 15.96], [5.782, 1.112, 11.97], [5.396, 9.962, 17.759], [10.175, 7.446, 14.623], [3.649, 2.66, 11.903], [3.839, 4.469, 13.412], [6.103, 3.828, 15.861], [5.367, 3.041, 14.202], [5.594, 4.541, 17.822], [8.795, 8.636, 12.888], [0.292, 6.178, 17.015], [8.864, 4.413, 17.562], [3.91, 4.536, 15.814], [7.219, 10.065, 15.834], [7.829, 7.925, 15.248], [2.051, 3.108, 14.052], [2.316, 2.925, 16.046], [1.899, 1.155, 12.806], [0.472, 1.756, 15.978]]}, "notes_on_the_results": {"known_limit": "Where our DFT code holds a lanthanide's 4f shell in the core, it uses pslibrary's PAW files with an added f projector. That projector was set by agreement with VASP, so a repeat in VASP isn't wholly independent. "}, "run_times": ["melt and quench of 2 cells with the learned potential PET-MAD, 64 runs (165 atoms): 2,134 to 5,197 s each on 4 vCPUs (AMD EPYC, Intel Xeon).", "r²SCAN relaxation in our DFT code, 128 runs (165 atoms): 143 to 984 s each on 16 vCPUs (AMD EPYC, Intel Xeon).", "HSE06 single point in our DFT code, 4 runs (165 atoms): 661 to 1,002 s each on 16 vCPUs (AMD EPYC, Intel Xeon)."]}